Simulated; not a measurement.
{"formula": "SrZr(AsO4)2", "space_group": "C2/m", "property": "lattice thermal conductivity", "of": {"temperature_K": 300}, "method": {"name": "harmonic phonons by finite displacements in r²SCAN", "program": "Our DFT code for the forces and phonopy 4.13 for the interpolation, with our own scripts for the force constants and sums", "known_error": "In our tests of r²SCAN, 11 of 136 crystals with a measured structure had an imaginary mode, and in 7 crystals whose lowest mode was at 20i to 73i cm⁻¹, VASP's lay within 9 cm⁻¹ of it."}, "notes": ["Wavevectors q are in the reciprocal axes of the conventional cell.", "The remaining notes are on the crystal's structure and ground state.", "The gap in r²SCAN is typically 20 to 30% too narrow, by our tests."], "caution": "Some of these results are doubtful; see the notes after them.", "values": {"conductivity_W_per_m_K": null}, "structure": {"cell": {"a": 8.453, "b": 5.604, "c": 7.6, "beta": 92.16}, "sites": [["Sr", "2a", 0, 0, 0], ["Zr", "2c", 0, 0, 0.5], ["As", "4i", 0.3668, 0, 0.7289], ["O", "4i", 0.2377, 0, 0.5549], ["O", "4i", 0.2931, 0, 0.9268], ["O", "8j", 0.0197, 0.2511, 0.2941]], "relaxed_in": "r²SCAN", "starting_structure": "a calculated one, made by putting other elements into a structure from the Materials Project or the Crystallography Open Database and relaxing it with the learned potential PET-OMat"}, "ground_state": {"method": "r²SCAN", "program": "our DFT code", "energy_above_hull_meV_per_atom": 14, "magnetic_order": "none"}, "notes_on_the_results": {"notes": ["No conductivity was calculated, since the Boltzmann equation needs every phonon to be real.", "There are imaginary modes at 5 of the 6 wavevectors that were calculated. The lowest calculated mode is 55i cm⁻¹ at q = (0, 0, 1/2). It has 53% of its kinetic energy on Sr and 47% on O, and moves the atoms mostly along b. O moves furthest. So the crystal would distort at 0 K, unless zero-point motion prevents it. Heat can make such a structure stable, which harmonic phonons can't show."]}, "run_times": {"this_property": ["Our DFT code, r²SCAN single point, 101 runs: from 12 s (12 atoms, 64 k-points) to 31 s (24 atoms, 32 k-points) on 4 vCPUs (AMD EPYC), summing to 39 min.", "Our DFT code, r²SCAN DFPT permittivity and Born charges with their ground state (12 atoms, 48 k-points, further k-points of its own for the field's response): 12 s on 16 vCPUs (AMD EPYC).", "phonopy, phonon spectrum and thermal properties from given force constants (12 atoms): 4 s on 4 vCPUs (AMD EPYC).", "phonopy, phonon density of states from given force constants (12 atoms): 2 s on 4 vCPUs (AMD EPYC).", "Together these used 2.6 vCPU-hours."]}}